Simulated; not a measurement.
{"formula": "ZrTe5", "space_group": "Cm", "property": "refractive index and optical absorption", "method": {"name": "r²SCAN+rVV10 by independent particles, moved to HSE06's gap, without excitons, local fields, phonons or spin–orbit coupling", "program": "dft", "known_error": "In our test on PbTe, whose gap spin–orbit coupling nearly closes, this method falsely made it a solar cell of 28% efficiency."}, "notes": ["Local fields would lower the index and the absorption most for light polarised perpendicular to its layers. In our tests on four layered semiconductors, that index less the one within the layers was 0.2 to 0.6 too high, so a large birefringence may be half the real one, and a small one many times too small or of the wrong sign. If p, d or f levels of Te form a band edge, spin–orbit coupling mixes them, which can shrink the spread between polarisations.", "Coordinates of k are in the reciprocal axes of the conventional cell.", "The remaining notes are on the crystal's structure and ground state.", "With spin–orbit coupling a gap in r²SCAN+rVV10 is usually too narrow, so it needn't be nearer the real one than the gap without."], "caution": "Some of these results are doubtful; see the notes after them.", "structure": {"cell": {"a": 13.897, "b": 3.998, "c": 8.904, "beta": 127.44}, "sites": [["Zr", "2a", 0, 0, 0], ["Te", "2a", 0.0572, 0, 0.7295], ["Te", "2a", 0.3664, 0, 0.681], ["Te", "2a", 0.5167, 0, 0.2618], ["Te", "2a", 0.6951, 0, 0.191], ["Te", "2a", 0.7523, 0, 0.9094]], "relaxed_in": "r²SCAN+rVV10", "starting_structure": "a calculated one from the Alexandria database"}, "values": {"refractive_index_at_long_wavelengths": 4.74, "electronic_permittivity": 22.4, "refractive_index_at_589_nm": 3.67, "refractive_index_at_589_nm_by_polarisation": {"along a": 3.94, "along b": 3.83, "perpendicular to the ab plane": 3.81}, "birefringence_at_long_wavelengths": 2.402, "birefringence_at_589_nm": 0.121, "abbe_number": null, "onset_of_direct_absorption_at_1_per_μm_eV": 0.94, "onset_above_band_gap_eV": 0.35, "onset_of_direct_absorption_at_10_per_μm_eV": 1.09, "direct_absorption_at_589_nm_per_μm": 63, "efficiency_of_an_ideal_solar_cell_0.5_μm_thick_by_direct_absorption_percent": 14.8}, "ground_state": {"method": "r²SCAN+rVV10", "program": "dft", "energy_above_hull_meV_per_atom": 41, "magnetic_order": "none"}, "notes_on_the_results": {"notes": ["Spin–orbit coupling takes much of HSE06's least direct gap, so this spectrum, which lacks it, may be far from the real one.", "Every transition is moved up by 0.20 eV, which makes the least direct gap 0.91 eV, as in HSE06. The band gap in HSE06 is 0.59 eV, and without phonons nothing is absorbed between the two.", "The transition across r²SCAN+rVV10's least direct gap, at the zone-boundary point k = (1, 0, −0.5), is allowed: its Kane energy 2|p|²/m is 1.52 eV, as a mean over polarisations.", "Some polarisation reaches 1 per μm at 0.92 eV, and at 1.15 eV all of them do, a spread of 0.23 eV. The first polarisation lies at 3° from a and the last perpendicular to the ab plane, 85° apart.", "Up to 8 eV, the mean ε₂, smoothed, has a peak of 30 at 1.3 eV.", "Light of 589 nm lies above the direct gap, so the index there is the real part of a complex one, which we haven't tested and which can change fast with the wavelength. The mean index doesn't rise from 656 nm to 486, where it is 4.12 and 2.94, so it has no Abbe number.", "Sunlight (AM1.5G) offers 63.0 mA/cm² above the band gap of 0.59 eV, of which a film 500 nm thick on a mirror, with no reflection at its front, absorbs 51.5 by direct transitions. With only the radiative loss of a perfect absorber with that gap, a film's efficiency would be 14.8%.", "Spin–orbit coupling, which is left out, narrows the least direct gap by 0.39 eV, and may move the onsets by as much. A solar cell's efficiency could be far from this one.", "The onsets share the error of HSE06's gap. In our tests on 27 semiconductors to which it gave under 1 eV, HSE06 missed the measured gap by 0.2 eV on average.", "The remaining notes are on the crystal's structure and ground state.", "The crystal lies 41 meV per atom above another structure of this formula, one from the Materials Project in space group Cmcm.", "In r²SCAN+rVV10, a gap as narrow as this crystal's is often half the real one, or less."]}, "run_times": {"this_property": ["HSE06 single point with band energies (6 atoms, 81 k-points, bands at 7 k-points): 36 s on 16 vCPUs (AMD EPYC).", "r²SCAN+rVV10 single point with independent-particle optics, 2 runs (6 atoms, 160 k-points): 51 s (1 k-point for the optics, 16 empty bands) and 9.0 min (40 empty bands) on 4 vCPUs (AMD EPYC).", "Together these used 49 vCPU-minutes."]}}